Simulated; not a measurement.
{"formula": "BaAl2P2", "space_group": "P2_1/m", "property": "spin–orbit splittings at the band edges", "method": {"name": "r²SCAN with spin–orbit coupling", "program": "dft", "known_error": "In our tests on 11 semiconductors with no atom heavier than tellurium, r²SCAN's split-off energies were typically 5% under the measured ones (in Carrier and Wei, arXiv:cond-mat/0403409), while its gaps are usually too narrow, and its spin splittings have had only one test against measurement (Sakano et al., arXiv:1205.3005)."}, "notes": ["The bands, and so the gap, were made self-consistent with spin–orbit coupling, with no atom moved.", "The crystal has an inversion, which with time reversal keeps every level twofold, so no band's spins are split.", "Coordinates of k are in the reciprocal axes of the conventional cell."], "caution": "The crystal's structure or ground state is in some doubt; see the notes after the results.", "structure": {"cell": {"a": 9.715, "b": 3.968, "c": 12.589, "beta": 92.52}, "sites": [["Ba", "2e", 0.0545, 0.25, 0.3447], ["Ba", "2e", 0.6502, 0.25, 0.9042], ["Al", "2e", 0.0503, 0.25, 0.9078], ["Al", "2e", 0.262, 0.25, 0.7788], ["Al", "2e", 0.4663, 0.25, 0.3409], ["Al", "2e", 0.6796, 0.25, 0.4652], ["P", "2e", 0.0982, 0.25, 0.0973], ["P", "2e", 0.193, 0.25, 0.59], ["P", "2e", 0.5975, 0.25, 0.1764], ["P", "2e", 0.6803, 0.25, 0.656]], "relaxed_in": "r²SCAN", "starting_structure": "a guess, made by putting other elements into another crystal's structure, and relaxing or resizing it with learned potentials"}, "values": {"r²SCAN_gap_without_the_coupling_eV": 0.29, "r²SCAN_gap_with_the_coupling_eV": 0.27, "valence_top_at": "near k = (0.4, 0, 0.4)", "conduction_bottom_at": "Γ", "valence_spin_splitting_meV": 0, "valence_spin_splitting_coefficient_α_eV_Å": 0, "conduction_spin_splitting_meV": 0, "conduction_spin_splitting_coefficient_α_eV_Å": 0}, "ground_state": {"method": "r²SCAN", "program": "dft", "energy_above_hull_meV_per_atom": 55, "magnetic_order": "none"}, "notes_on_the_results": {"notes": ["Without the coupling, the valence edge at the zone-boundary point k = (0.5, 0, 0) has three levels within 270 meV. With it, the second pair of levels there lies 151 meV lower than the first, and the third 270 meV lower. The closest fit to one threefold level has a split-off energy of under 1 meV. That doesn't count as a value, since unrelated levels can fit so small an energy by chance.", "Without the coupling, the conduction edge isn't a threefold level that lies clear of the other bands, so it gets no split-off energy.", "The remaining notes are on the crystal's structure and ground state.", "Another structure of this formula, one built by analogy with a form of BaGa₂P₂, in space group P2_1/c, lies 36 meV per atom below the crystal.", "In r²SCAN, a gap as narrow as this crystal's is often half the real one, or less."]}, "run_times": {"this_property": ["r²SCAN+SOC single point with band energies (20 atoms, 36 k-points, with a search for the band edges over many further k-points): 41 s on 16 vCPUs (AMD EPYC)."]}}